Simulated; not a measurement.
{"formula": "LaCuW2O8", "space_group": "P-1", "property": "elastic stiffness", "method": {"name": "r²SCAN, from the stresses under strains of about 1% with the atoms relaxed, at 0 K", "program": "dft", "known_error": "In our tests of r²SCAN on semiconductors and insulators without moments, the bulk modulus was typically 6% from the measured one (167 crystals), and the shear modulus 4%, mostly too high (57)."}, "notes": ["The constants are the independent ones, in Voigt's notation, with x along a and y in the plane of a and b.", "The first three moduli are a polycrystal's, as Hill's means of Reuss's and Voigt's bounds, and they give the sound speeds and the Debye temperature. The hydrostatic bulk modulus is a single crystal's, in the limit of zero pressure. The minimum conductivity is Cahill's estimate of what vibrations alone would carry in the same solid fully disordered, at high temperature, and isn't the crystal's.", "An elastically stable crystal can still have unstable vibrations.", "The values leave out spin–orbit coupling.", "The remaining notes are on the crystal's structure and ground state.", "A crystal with this formula and space group has been made, but this one began from another, predicted structure, and needn't have the same arrangement of atoms.", "r²SCAN binds monovalent Cu in oxides too weakly against divalent Cu and the metal, by about 0.1 eV for each Cu atom in our test against measurement. So it makes Cu₂O unstable against CuO and Cu, though the real one is stable.", "r²SCAN puts Cu's and Ag's filled d levels too high, so such a compound's gap is typically 0.8 to 1.5 eV too narrow, and can close."], "values": {"bulk_modulus_GPa": 85.7, "shear_modulus_GPa": 36.4, "young_modulus_GPa": 95.6, "poisson_ratio": 0.31, "elastically_stable": true, "elastic_constants_GPa": {"C11": 141, "C12": 74.6, "C13": 47.7, "C22": 215, "C23": 79.4, "C33": 101, "C44": 44.5, "C55": 43.0, "C66": 35.9, "C14": 8.6, "C15": 20.0, "C16": -1.3, "C24": 2.7, "C25": 7.9, "C26": -34.8, "C34": 6.8, "C35": -13.8, "C36": -17.6, "C45": -14.0, "C46": -4.9, "C56": 4.3}, "density_g_per_cm3": 6.93, "hydrostatic_bulk_modulus_GPa": 75.8, "bulk_modulus_bounds_GPa": [75.8, 95.6], "shear_modulus_bounds_GPa": [31.0, 41.7], "universal_anisotropy_index": 2.0, "bulk_over_shear_modulus": 2.36, "young_moduli_along_x_y_z_GPa": [88.8, 121, 57.0], "linear_compressibilities_along_x_y_z_per_TPa": [3.98, 1.15, 8.06], "longitudinal_sound_speed_km_per_s": 4.4, "transverse_sound_speed_km_per_s": 2.29, "mean_sound_speed_km_per_s": 2.56, "debye_temperature_K": 317, "minimum_lattice_thermal_conductivity_W_per_m_K": 0.86}, "structure": {"cell": {"a": 4.969, "b": 6.058, "c": 6.368, "alpha": 109.22, "beta": 92.69, "gamma": 110}, "sites": [["La", "1a", 0, 0, 0], ["Cu", "1f", 0.5, 0, 0.5], ["W", "2i", 0.2441, 0.477, 0.6627], ["O", "2i", 0.022, 0.6854, 0.6568], ["O", "2i", 0.0174, 0.2599, 0.7705], ["O", "2i", 0.4694, 0.299, 0.5217], ["O", "2i", 0.4863, 0.7207, 0.9109]], "relaxed_in": "r²SCAN", "starting_structure": "a calculated one from the Alexandria database"}, "ground_state": {"method": "r²SCAN", "program": "dft", "energy_above_hull_meV_per_atom": 26, "magnetic_order": "none"}, "notes_on_the_results": {"notes": ["The remaining notes are on the crystal's structure and ground state.", "Another structure of this formula, a measured one (COD 2002489) in space group P-1 too but with its atoms arranged differently, lies 13 meV per atom below the crystal."]}, "run_times": {"this_property": ["r²SCAN relaxation in a fixed cell for the elastic constants, 13 runs (12 atoms, 120 k-points): from 12 s (2 steps) to 26 s (5 steps) on 16 vCPUs, summing to 4.5 min."]}}